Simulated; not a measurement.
{"formula": "La5Ni2In", "space_group": "I4/mcm", "property": "Bader charges", "method": {"name": "r²SCAN, with Bader's analysis of the density", "program": "our DFT code", "known_error": "In our tests on over 100 crystals, our DFT code's and VASP's mean charges of an element differed by 0.01 e in the median, and by about 0.3 e at most, in perchlorates, where our DFT code's match a calculation with all the electrons."}, "notes": ["A Bader charge is not an oxidation state: in a salt it's usually smaller, and in an alloy it also counts how the atoms share the space.", "Our own script averages the atoms' charges, and gives any maximum of the density on a bond between two like atoms of a non-metal or metalloid to those atoms.", "Electrons between the atoms, as in an electride, count as an atom's unless the density has a maximum there."], "caution": "The crystal's structure or ground state is in some doubt; see the notes after the results.", "structure": {"cell": {"a": 8.108, "c": 13.856}, "sites": [["La", "4c", 0, 0, 0], ["La", "16l", 0.1567, 0.6567, 0.1354], ["Ni", "8h", 0.3778, 0.8778, 0], ["In", "4a", 0, 0, 0.25]], "relaxed_in": "r²SCAN", "starting_structure": "a calculated one from the Alexandria database"}, "values": {"mean_charges_e": {"La": 0.95, "Ni": -1.48, "In": -1.79}, "mean_basin_volumes_Å3": {"La": 27.6, "Ni": 24.7, "In": 40.1}}, "ground_state": {"method": "r²SCAN", "program": "our DFT code", "energy_above_hull_meV_per_atom": 38, "magnetic_order": "ferromagnetic", "kind_of_order_is_decided_in_this_method": false}, "notes_on_the_results": {"notes": ["The remaining notes are on the crystal's structure and ground state.", "The magnetic order is undecided, since the lowest states are too close to rank with confidence. DFT often gives a metal weak moments that the real one lacks, so this one's may not be real."]}, "run_times": {"this_property": ["Our DFT code, r²SCAN single point with Bader charges (16 atoms, 200 k-points, spin-polarised): 74 s on 16 vCPUs (AMD EPYC)."]}}